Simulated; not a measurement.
{"formula": "Sc2Co2Ga", "space_group": "Immm", "property": "altermagnetism and spin splitting", "method": {"name": "r²SCAN", "program": "dft", "known_error": "Its classing of a given order agreed with a second analysis for all 137 antiferromagnets in our tests, so it is as sure as the calculated order and structure."}, "notes": ["The remaining notes are on the crystal's structure and ground state.", "r²SCAN puts the magnetic metals Cr, Fe and Co too low in energy beside many of their compounds, so one that has been made can seem unstable, most of all where that element is among its competing phases.", "r²SCAN can give a metal moments that are too large, or that the real one lacks, and can choose the wrong order."], "structure": {"cell": {"a": 4.039, "b": 5.122, "c": 7.586}, "sites": [["Sc", "4i", 0, 0, 0.2934], ["Co", "4g", 0, 0.2814, 0], ["Ga", "2b", 0, 0.5, 0.5]], "relaxed_in": "r²SCAN", "starting_structure": "a calculated one, made by putting other elements into a structure from the Materials Project or the Crystallography Open Database and relaxing it with the learned potential PET-OMat"}, "values": {"is_altermagnet": false, "largest_spin_moment_within_a_sphere_μB": 0.88}, "ground_state": {"method": "r²SCAN", "program": "dft", "energy_above_hull_meV_per_atom": 62, "magnetic_order": "antiferromagnetic"}, "notes_on_the_results": {"notes": ["In the calculated order, spins are parallel out to 4.04 Å, and opposed in half of the Co–Co pairs at 4.31 Å and in none at 4.62 Å. The real crystal's pattern can be another.", "It isn't an altermagnet, since a translation takes one spin's atoms to the other's, which makes the two spins' bands the same at every k-point. None of the orders that were searched is one."]}}